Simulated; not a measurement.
{"formula": "Tl2Pd3(P2O7)2", "space_group": "Imma", "property": "spin–orbit splittings at the band edges", "method": {"name": "r²SCAN with spin–orbit coupling", "program": "dft", "known_error": "In our tests on 11 semiconductors with no atom heavier than tellurium, r²SCAN's split-off energies were typically 5% under the measured ones (in Carrier and Wei, arXiv:cond-mat/0403409), while its gaps are usually too narrow, and its spin splittings have had only one test against measurement (Sakano et al., arXiv:1205.3005)."}, "notes": ["The bands, and so the gap, were made self-consistent with spin–orbit coupling, with no atom moved.", "The crystal has an inversion, which with time reversal keeps every level twofold, so no band's spins are split.", "Coordinates of k are in the reciprocal axes of the conventional cell.", "The remaining notes are on the crystal's structure and ground state.", "In our tests on compounds of Rh, Ir, Pd, Pt or Au with oxygen or a halogen, the gap in r²SCAN was typically 30 to 50% narrower than HSE06's, which may itself be too wide."], "caution": "Some of these results are doubtful; see the notes after them.", "values": {"r²SCAN_gap_without_the_coupling_eV": 1.73, "r²SCAN_gap_with_the_coupling_eV": 1.7, "valence_top_at": "Γ", "conduction_bottom_at": "zone-boundary point k = (0, 1, 0)", "valence_spin_splitting_meV": 0, "valence_spin_splitting_coefficient_α_eV_Å": 0, "conduction_spin_splitting_meV": 0, "conduction_spin_splitting_coefficient_α_eV_Å": 0}, "structure": {"cell": {"a": 10.011, "b": 14.091, "c": 10.034}, "sites": [["Tl", "8h", 0, 0.0258, 0.3116], ["Pd", "4a", 0, 0, 0], ["Pd", "4c", 0.25, 0.25, 0.25], ["Pd", "4e", 0, 0.25, 0.55], ["P", "16j", 0.2187, 0.1495, 0.978], ["O", "8i", 0.1682, 0.25, 0.9209], ["O", "16j", 0.1324, 0.142, 0.5545], ["O", "16j", 0.1426, 0.0733, 0.9028], ["O", "16j", 0.1867, 0.1465, 0.1269]], "relaxed_in": "r²SCAN", "starting_structure": "a calculated one from the Materials Project"}, "ground_state": {"method": "r²SCAN", "program": "dft", "energy_above_hull_meV_per_atom": 0, "magnetic_order": "none"}, "notes_on_the_results": {"notes": ["Without the coupling, the valence edge at Γ has three levels within 130 meV. With it, the second pair of levels there lies 59 meV lower than the first, and the third 183 meV lower. The closest fit to one threefold level has a split-off energy of 121 meV. That doesn't count as a value, since without the coupling another level lies only 138 meV beyond them, and may be among those pairs.", "Without the coupling, the conduction edge isn't a threefold level that lies clear of the other bands, so it gets no split-off energy."]}, "run_times": {"this_property": ["r²SCAN+SOC single point with band energies (46 atoms, 16 k-points, with a search for the band edges over many further k-points): 51 s on 16 vCPUs (AMD EPYC)."]}}